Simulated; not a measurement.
{"formula": "Sc2ZrNi4Ge2Si2", "space_group": "Immm", "property": "electric field gradients and quadrupole couplings", "method": {"name": "r²SCAN", "program": "our DFT code", "known_error": "In our tests on 74 crystals, 83 quadrupole couplings of various elements lay typically 10% from the measured ones, and within 25% four times in five, though small ones can be far off."}, "notes": ["The gradients are for atoms at rest. Vzz is the tensor's principal value of largest size. A coupling is the size of eQVzz/h, for the isotope's tabulated quadrupole moment Q (Stone, IAEA, INDC(NDS)-0833, 2021).", "The gradient at Ni is less sure than the known error says. In our repeats of gradients over 0.3 × 10²¹ V/m² that passed our other checks, our DFT code's and VASP's sizes differed by over a quarter at 17 of 48 sites of Ni and 12 of 44 of Ir, against 4% of all others."], "caution": "Some of these results are doubtful; see the notes after them.", "values": {"sites": {"Sc": {"Vzz_1e21_V_per_m2": -1.4, "asymmetry": 0.68, "Vzz_axis": "along c", "isotope": "45Sc", "quadrupole_coupling_size_MHz": 7.45, "highest_NQR_line_MHz": 1.52}, "Zr": {"Vzz_1e21_V_per_m2": -1.1, "asymmetry": 0.24, "isotope": "91Zr", "quadrupole_coupling_size_MHz": 4.69, "highest_NQR_line_MHz": 1.39}, "Ni": {"Vzz_1e21_V_per_m2": -2.38, "asymmetry": 0.5, "isotope": "61Ni", "quadrupole_coupling_size_MHz": 9.32, "highest_NQR_line_MHz": 4.84}, "Ge": {"Vzz_1e21_V_per_m2": 8.19, "asymmetry": 0.26, "isotope": "73Ge", "quadrupole_coupling_size_MHz": 38.8, "highest_NQR_line_MHz": 6.43}, "Si": {"Vzz_1e21_V_per_m2": -1.99, "asymmetry": 0.6}}}, "structure": {"cell": {"a": 3.83, "b": 6.476, "c": 12.775}, "sites": [["Sc", "4i", 0, 0, 0.3723], ["Zr", "2b", 0, 0.5, 0.5], ["Ni", "8l", 0, 0.1963, 0.1818], ["Ge", "4g", 0, 0.3008, 0], ["Si", "4j", 0.5, 0, 0.2181]], "relaxed_in": "r²SCAN", "starting_structure": "a calculated one from the Open Quantum Materials Database"}, "ground_state": {"method": "r²SCAN", "program": "our DFT code", "energy_above_hull_meV_per_atom": 0, "magnetic_order": "none"}, "notes_on_the_results": {"notes": ["At Zr, Ni, Ge and Si, a coarser mesh of k-points may change the gradient by up to a quarter, or by 0.04 × 10²¹ V/m² where it is small."]}, "run_times": {"this_property": ["Our DFT code, r²SCAN single point with electric field gradients, 2 runs (11 atoms): 12 s (648 k-points) and 16 s (1,280 k-points) on 16 vCPUs (AMD EPYC)."]}}